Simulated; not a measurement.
{"formula": "CuPdGaO4", "space_group": "Imma", "property": "relaxed structure and formation energy", "method": {"name": "r²SCAN+U (U = 3 eV on Cu)", "program": "dft", "known_error": "On oxides, oxysalts and halides of mono- and divalent Cu in our tests, each left out of the fit of its elements' energies, it missed measured formation enthalpies by 0.02 eV per atom on average. Its competing phases and elements may have used any of our builds. Put on one zero, their energies agreed within 0.13 meV per atom in nine of ten, but about one magnetic run in fifty ended in another state."}, "notes": ["A learned potential took the relaxation's first steps, and DFT finished it. No distortion of lower symmetry was looked for, except any that an order of spins or orbitals brings, so the crystal may be unstable against one.", "The hull is built from a list of measured and predicted phases of these elements, in the same method. Most of those were relaxed by a learned potential and then loosely by DFT, which in a few left the potential's cell as it was.", "The energies of the metals with a U, and of O₂, F₂ and Cl₂, each have a shift that is fitted to measured formation enthalpies.", "A label such as O1 counts that element's sites, in the structure's order.", "Our list of phases has no other structure of this formula, so none was compared.", "r²SCAN+U puts Cu's and Ag's filled d levels too high, so such a compound's gap is typically 0.8 to 1.5 eV too narrow, and can close."], "caution": "Some of these results are doubtful; see the notes after them.", "values": {"formation_energy_eV_per_atom": -1.186, "energy_above_hull_meV_per_atom": 54, "band_gap_eV": 0.44, "gap_is_direct": false, "least_direct_gap_eV": 0.63, "density_g_per_cm3": 6.64, "volume_Å3_per_atom": 10.84, "magnetic_order": "none", "dimensions_of_bonding": 3, "is_polar": false, "nearest_neighbours_Å": {"Ga–O": 1.98, "Cu–O": 2.02, "Pd–O": 2.03}, "neighbours": {"Cu": "4 O (2 at 2.02 and 2 at 2.03 Å) [CuO₄ tetrahedron, angles 104 to 115°]", "Pd": "6 O at 2.03 Å [PdO₆ octahedron, angles 83 to 97°]", "Ga": "6 O (4 at 1.98 and 2 at 2.01 Å) [GaO₆ octahedron, angles 84 to 96°]", "O1": "2 Ga at 1.98 Å, 1 Cu at 2.03 Å and 1 Pd at 2.03 Å", "O2": "1 Ga at 2.01 Å, 1 Cu at 2.02 Å and 2 Pd at 2.03 Å"}, "shortest_distances_of_other_pairs_Å": {"Ga–Ga": 2.95, "Pd–Ga": 3.0, "Pd–Pd": 3.04, "Cu–Pd": 3.46, "Cu–Ga": 3.52, "Cu–Cu": 3.55}, "lowest_mixture_of_other_formulas": [{"formula": "Ga2O3", "space_group": "C2/m", "share_of_atoms": 0.357, "formation_energy_eV_per_atom": -2.176, "structure_is_from": "the Materials Project"}, {"formula": "CuPd3O6", "space_group": "Cmmm", "share_of_atoms": 0.357, "formation_energy_eV_per_atom": -0.661, "structure_is_from": "OQMD"}, {"formula": "CuO", "space_group": "C2/c", "share_of_atoms": 0.143, "formation_energy_eV_per_atom": -0.813, "structure_is_from": "the Materials Project"}, {"formula": "CuPdO2", "space_group": "Pmna", "share_of_atoms": 0.143, "formation_energy_eV_per_atom": -0.774, "structure_is_from": "the Materials Project"}], "energy_above_that_mixture_meV_per_atom": 54}, "structure": {"cell": {"a": 5.897, "b": 6.071, "c": 8.48}, "sites": [["Cu", "4e", 0, 0.25, 0.633], ["Pd", "4a", 0, 0, 0], ["Ga", "4c", 0.25, 0.25, 0.25], ["O", "8h", 0, 0.0319, 0.2385], ["O", "8i", 0.2286, 0.25, 0.0131]], "relaxed_in": "r²SCAN+U (U = 3 eV on Cu)", "before_relaxation": {"source": "a calculated one from the Alexandria database", "space_group": "Imma", "cell": {"a": 5.978, "b": 6.14, "c": 8.569}, "sites": [["Cu", "4e", 0, 0.25, 0.6293], ["Pd", "4a", 0, 0, 0], ["Ga", "4c", 0.25, 0.25, 0.25], ["O", "8h", 0, 0.0297, 0.241], ["O", "8i", 0.2343, 0.25, 0.0119]]}}, "notes_on_the_results": {"notes": ["With a gap as narrow as this crystal's, r²SCAN+U can put the wrong valley lowest, as it does in Ge.", "Through its 4 O, Cu shares corners with 6 Pd and 6 Ga. Through its 6 O, Pd shares edges with 2 Pd and 4 Ga, and corners with 6 Cu. Through its 6 O, Ga shares edges with 4 Pd and 2 Ga, and corners with 6 Cu.", "The formation energy is relative to Cu's fitted energy, fcc Pd (ferromagnetic in r²SCAN, unlike the real metal; the moments lower that metal by about 10 meV per Pd atom), α-Ga and O₂'s fitted energy.", "No lower state came from starting with parallel or opposed spins.", "Occupations of the d shells' natural orbitals, out of 1 for each spin, with U = 3 eV on Cu: Cu, 0.99 × 2, 0.97, 0.96, 0.95 in both spins.", "The band gap is indirect, from a point near k = (0, 0, 0.43) to the zone-boundary point k = (0, 0, 1). The least direct gap lies at the zone-boundary point k = (0, 0, 1). Here k is in the reciprocal axes of the conventional cell."]}, "run_times": {"relaxation_and_ground_state": ["The learned potential PET-MAD, first guess at the structure, which DFT may not use (14 atoms): 11 s on 4 vCPUs (AMD EPYC).", "r²SCAN+U single point, 5 runs (14 atoms): from 10 s (72 k-points, light settings) to 33 s (360 k-points) on 4 vCPUs (Intel Xeon), summing to 1.9 min.", "r²SCAN+U relaxation (14 atoms, 5×5×5 k-mesh, 6 steps): 9 s on 16 vCPUs (Intel Xeon).", "r²SCAN+U single point with band energies (14 atoms, 288 k-points, bands at 153 k-points): 12 s on 16 vCPUs (Intel Xeon).", "r²SCAN+U single point with band energies, 2 runs (14 atoms, 288 k-points): 31 s (bands at 11 k-points) and 35 s (bands at 33 k-points) on 4 vCPUs (Intel Xeon).", "Together these used 18 vCPU-minutes."]}}